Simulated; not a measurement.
{"formula": "Ca2Co2Ni15", "space_group": "R-3m", "property": "Bader charges", "method": {"name": "r²SCAN, with Bader's analysis of the density", "program": "our DFT code", "known_error": "In our tests on over 100 crystals, our DFT code's and VASP's mean charges of an element differed by 0.01 e in the median, and by about 0.3 e at most, in perchlorates, where our DFT code's match a calculation with all the electrons."}, "notes": ["Sites are numbered by element in the order of the structure's list, and are given only where an element's atoms differ by 0.05 e or more.", "A Bader charge is not an oxidation state: in a salt it's usually smaller, and in an alloy it also counts how the atoms share the space.", "Our own script averages the atoms' charges, and gives any maximum of the density on a bond between two like atoms of a non-metal or metalloid to those atoms.", "Electrons between the atoms, as in an electride, count as an atom's unless the density has a maximum there.", "The remaining notes are on the crystal's structure and ground state.", "r²SCAN puts the magnetic metals Cr, Fe and Co too low in energy beside many of their compounds, so one that has been made can seem unstable, most of all where that element is among its competing phases.", "r²SCAN can give a metal moments that are too large, or that the real one lacks, and can choose the wrong order."], "values": {"mean_charges_e": {"Ca": 1.37, "Co": 0.2, "Ni": -0.21}, "charges_of_unlike_sites_e": {"Ni1": -0.22, "Ni2": -0.16, "Ni3": -0.25}, "mean_basin_volumes_Å3": {"Ca": 12.1, "Co": 11.4, "Ni": 12.6}}, "structure": {"cell": {"a": 8.243, "c": 11.998}, "sites": [["Ca", "6c", 0, 0, 0.344], ["Co", "6c", 0, 0, 0.0924], ["Ni", "9d", 0.5, 0, 0.5], ["Ni", "18f", 0.2923, 0, 0], ["Ni", "18h", 0.164, 0.836, 0.1777]], "relaxed_in": "r²SCAN", "starting_structure": "a calculated one from the Alexandria database"}, "ground_state": {"method": "r²SCAN", "program": "our DFT code", "energy_above_hull_meV_per_atom": 22, "magnetic_order": "ferromagnetic"}, "run_times": {"this_property": ["Our DFT code, r²SCAN single point with Bader charges (19 atoms, 500 k-points, spin-polarised): 93 s on 16 vCPUs (AMD EPYC)."]}}